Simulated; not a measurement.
{"formula": "Ga4Sb3As", "space_group": "I-42m", "property": "point defect", "of": {"defect": "Ce on Ga's site"}, "method": {"name": "r²SCAN+rVV10 supercell at one k-point, searched from several starting structures in PBEsol, corrected for its size, and set against HSE06's band edges", "program": "VASP 6.6.1, with our DFT code for the band edges and the permittivity, our DFT code for the search for higher spins, and pydefect 0.10.1 for the correction", "known_error": "Levels of a 4f shell weren't checked against measurement, but in r²SCAN Eu's lay 1.1 and 2.9 eV nearer the valence band, in two crystals, than an empirical model of spectra puts them; formation energies were 0.5 eV off for Schottky and Frenkel pairs, nearly all in halides, and a like calculation of neutral oxygen vacancies was 0.8 eV off."}, "notes": ["Charges from +2 to −3 were calculated, in a supercell of 48 atoms whose images lie 11.2 Å apart. There, at one mean-value k-point, away from Γ, VASP relaxed 21 defect structures with PBEsol, and then, with r²SCAN+rVV10, the best at each charge that the defect held. A relaxation stops, often at its first step in the second functional, once it is predicted to gain under 4 meV more in the first or 8 meV in the second, and that gain is counted. One that runs out of steps may have up to 50 meV left. The size correction (after Kumagai and Oba) uses a static permittivity of 14.6, from our DFT code's perturbation theory with r²SCAN. That functional gives this crystal a direct gap of only 0.52 eV, so the permittivity is a rough one, from a coarse k-mesh that avoids the points of high symmetry.", "The remaining notes are on the crystal's structure and ground state.", "Without spin–orbit coupling, a narrow gap in r²SCAN+rVV10 of a compound of Sb, Te, Hg or Tl can be too wide as well as too narrow.", "With spin–orbit coupling a gap in r²SCAN+rVV10 is usually too narrow, so it needn't be nearer the real one than the gap without."], "caution": "Some of these results are doubtful; see the notes after them.", "values": {"host_band_gap_eV": 0.87, "stable_charges": [1, 0], "transition_levels": [{"charges": "+1/0", "above_valence_band_eV": 0.13, "below_conduction_band_eV": 0.75}], "formation_energy_with_fermi_level_at_valence_band_top_eV": {"+1": 2.58, "0": 2.7, "-1": 3.91, "-2": 5.02}, "formation_energy_with_fermi_level_in_mid_gap_eV": 2.7, "growth_for_these_energies": {"favours_the_defect": "most", "chemical_potentials_from_elements_at_0_K_eV": {"Ce": -2.97, "Ga": -0.41}, "in_equilibrium_with": ["the phases into which the crystal would decompose, in its place", "solid GaSb from the Materials Project", "solid CeAs from the Materials Project"]}, "unpaired_electrons": {"+1": null, "0": 1}}, "structure": {"cell": {"a": 5.991, "c": 11.97}, "sites": [["Ga", "8i", 0.2371, 0.2371, 0.3794], ["Sb", "2a", 0, 0, 0], ["Sb", "4d", 0, 0.5, 0.25], ["As", "2b", 0, 0, 0.5]], "relaxed_in": "r²SCAN+rVV10", "starting_structure": "a calculated one from the Open Quantum Materials Database"}, "ground_state": {"method": "r²SCAN+rVV10", "program": "our DFT code", "energy_above_hull_meV_per_atom": 15, "magnetic_order": "none"}, "notes_on_the_results": {"notes": ["Aligned by the mean electrostatic potential, HSE06's valence-band top lies 0.14 eV below r²SCAN+rVV10's, and its conduction-band bottom 0.23 eV above r²SCAN+rVV10's, whose gap is 0.50 eV with the supercell's settings. These values leave out spin–orbit coupling, which narrows the ground state's gap by 0.19 eV. Unless it is said below, a deep level stays put while those edges move, so its depth changes by that edge's shift.", "No negative state was found to be stable in the gap (though the crossing (0/−1) lies only 0.33 eV inside the conduction band).", "At a charge of +1, it has 1 As at 2.75 Å, 3 Sb at 2.93 to 3.53 Å and 3 Ga at 3.14 to 3.26 Å, where Ga had 1 As at 2.47 Å and 3 Sb at 2.63 to 2.65 Å (of which 1 Sb is now 3.60 Å away), and lies 1.5 Å off the site. At a charge of 0, with one unpaired electron and 95% of the atoms' spin on one Ce, it has 1 As at 2.81 Å, 4 Sb at 2.95 to 3.61 Å and 3 Ga at 3.21 to 3.28 Å, where Ga had 1 As at 2.47 Å and 3 Sb at 2.63 to 2.65 Å, and lies 1.4 Å off the site.", "These energies put the crystal 15 meV per atom above its competing phases of other formulas, which is within the functional's error, so it is taken as level with them, which narrows the chemical potentials' range or fixes them.", "Where a closed shell's last filled and first empty orbitals lay close in energy and were at least partly localised, our DFT code relaxed it in r²SCAN+rVV10 both without spin and as a triplet. For the charge of +1, where they lay 0.35 eV apart, the triplet lies 0.07 eV higher than the closed shell once the spread carriers have moved with the band edges (0.07 eV lower before). So the spin at +1 is unsure in r²SCAN+rVV10. For the charge of −3, where they lay 0.35 eV apart, the triplet was then relaxed in VASP too, and there it lies 0.30 eV lower than the closed shell, and so takes its place. No state with opposed spins and no net moment was sought.", "Where Ce has a partly filled d or f shell, its levels are less sure, since r²SCAN misplaces such a shell. Spin–orbit coupling is left out, though it is strong in the f shell of Ce. Not every starting structure settled in the search for a distortion that traps an electron at a charge of +1, so a lower state at a charge of 0 may have been missed.", "With the Fermi level at the valence-band top, the formation energy is 6.49 eV at a charge of −3. By these runs that charge is never stable, and in a larger cell the defect may not keep it.", "The level (+1/0) lies inside r²SCAN's own valence band, and would leave the gap if it moved with that edge to HSE06's. Only the nearest neighbours are listed, so longer bonds may be left out."]}, "run_times": {"this_property": ["Our DFT code, r²SCAN single point, 2 runs (8 atoms): 8 s (75 k-points) and 8 s (200 k-points) on 4 vCPUs (Intel Xeon 6975P-C).", "Our DFT code, r²SCAN single point with band energies, 3 runs (8 atoms): from 7 s (147 k-points, bands at 3 k-points) to 19 s (147 k-points, bands at 70 k-points) on 4 vCPUs, summing to 34 s.", "Our DFT code, HSE06 single point with band energies (8 atoms, 75 k-points, bands at 1 k-point): 43 s on 16 vCPUs (AMD EPYC).", "Our DFT code, r²SCAN DFPT permittivity and Born charges with their ground state (8 atoms, 75 k-points): 12 min on 4 vCPUs (AMD EPYC).", "Our DFT code, r²SCAN DFPT Γ-point phonons with their ground state (8 atoms, 75 k-points): 5.8 min on 16 vCPUs (AMD EPYC).", "pydefect, finite-size charge corrections, 29 runs: 1 to 3 s each on 4 vCPUs, summing to 66 s.", "Our DFT code, r²SCAN+rVV10 relaxation of a supercell's atoms, to compare its spins, 4 runs (48 atoms, 1 k-point): from 22 s (1 step) to 9.4 min (spin-polarised, 4 steps) on 4 vCPUs (Intel Xeon), summing to 14 min.", "Its runs, timed or not, include those on the perfect crystal, and any on an element, but not those behind its hull of competing phases."]}}